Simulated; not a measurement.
{"property": "how strain changes a hop's barrier", "host": "orthorhombic NiSi", "formula": "NiSi", "defect": "Ga on a site of Ni paired with a vacancy of Ni", "symbol": "Ga_Ni–v_Ni", "method": "Plane-wave PAW DFT, in a supercell of 96 sites with 4×4×4 k-points, Methfessel–Paxton smearing of 0.2 eV and the defect's own symmetry, at 0 K and without vibrations, dispersion or spin–orbit coupling. The starts are the lowest form and the highest saddle of the lowest path for long-range travel that a search with elastic bands had found in r²SCAN, without strain and with an older build. That path keeps the vacancy within 4.3 Å of the guest. PBEsol relaxed the atoms to 0.005 eV/Å without strain, and to 0.01 at each strain of the series. The saddle, to twice those forces, came from a minimum-mode search on 2×2×2 k-points that tested its curvature and order once but not its ends, and was mostly followed by relaxations across that mode and our own Newton steps along it. r²SCAN and RPBE each moved the atoms again, without strain. Each method has its own lattice and elastic constants, and its cutoff's middle is 390 eV in PBEsol, 570 eV in r²SCAN and 390 eV in RPBE. Each relaxed cell was searched for lower electronic states of that symmetry. A strained one starts from the unstrained structure and magnetic order, so another form may come lower under strain. Dipoles come from the stress less the perfect supercell's, averaged over the defect's own symmetry.", "known_error": "This kind missed its check against measurements. The main methods missed five measured migration volumes, all small and four of them in metals, by 93% of their mean size on average, and one in its sign. PBEsol came within 15% on average of ten activation volumes of diffusion in Cu, Ag, Au and Al, but those are mostly the vacancy's formation. Five interstitials' anisotropies at rest in bcc metals came within 4% on average, though four were measured only as one range. No compound or saddle's anisotropy was checked. The k-mesh suits the barrier and the migration volume, in which its error mostly cancels, but is coarse for each state's own relaxation volume and dipole. ", "definitions": "Strain and stress are positive in tension. The conventional cell's a lies along x and its b in the plane of x and y, and tensors are listed as xx, yy, zz, yz, xz and xy. The elastic dipole is minus the formation energy's slope in the strain, with the atoms' chemical potentials fixed. The relaxation volume is that energy's slope in the pressure, where 1 Å³ is 6.24 meV/GPa. It's the crystal's change of volume at a fixed number of sites. An atom's listed neighbours are only its nearest, and may leave out bonds that are over about a tenth longer. So these volumes and the series leave out the new site that a vacancy's atom may take elsewhere, which its formation volume and enthalpy would include. The barrier is the saddle's energy over the lowest form's, which needn't lie beside it, and leaves out the defect's formation. The migration dipole is the saddle's less the mean over the lowest form's orientations, and a positive migration volume means that pressure raises the barrier. Under biaxial strain the crystal is a film on the named plane with a free face, and under uniaxial stress a bar along the named direction with free sides, both by linear elasticity.", "notes": ["In this host the slopes under biaxial strain or uniaxial stress depend on the k-mesh, and are rough. In four repeats on a finer k-mesh in this host, a slope under biaxial strain or uniaxial stress moved by 12 to 43% of its record's largest.", "Another form lay within 0.15 eV of the lowest, and could fall below it under strain.", "Another path's top lay within 0.15 eV of this saddle, and could come lower under strain.", "Without strain, one such path runs only along one line, or any equivalent one, and the search found none as low that spreads further."], "host_crystal": {"space_group": "Pnma", "a_b_c_Å": {"PBEsol": [5.099, 3.359, 5.511], "r²SCAN": [5.111, 3.345, 5.568], "RPBE": [5.213, 3.378, 5.667]}, "volume_per_atom_Å3": {"PBEsol": 11.8, "r²SCAN": 11.9, "RPBE": 12.48}, "bulk_modulus_GPa": {"PBEsol": 182, "r²SCAN": 179, "RPBE": 156}, "elastic_constants_in_PBEsol_GPa": {"C11": 294, "C12": 178, "C13": 100, "C22": 244, "C23": 165, "C33": 246, "C44": 119, "C55": 142, "C66": 141}}, "lowest_form": {"structure_in_PBEsol": {"point_group_within_0.04_Å": "1", "in_words": "One Ga has 6 Si at 2.42 to 2.64 Å and 3 Ni at 2.55 to 2.60 Å, and lies on a site of Ni, which in the perfect crystal has 6 neighbours at a mean 2.33 Å. A site of Ni, which in the perfect crystal has 6 neighbours at a mean 2.33 Å, is empty, with 3 Si at 2.00 to 2.08 Å and 3 Si at 2.23 to 2.36 Å from its middle. The host's other largest moves are Si by 0.39 Å and Si by 0.33 Å.", "nearest_atoms_Å": ["Ga 0.04 -0.81 -1.72", "Si -0.85 0.91 -0.09", "Si 0.90 -0.69 0.77", "Si 1.48 0.83 3.14", "Si 0.93 2.44 0.58", "Si -1.59 2.46 2.25", "Si -1.64 -0.85 2.28", "Si -1.76 -0.86 -3.33", "Si -0.95 -2.66 -0.39", "Si 1.73 0.93 -2.32", "Ni 2.48 -0.84 -1.01", "Si 1.70 -2.64 -2.28", "Ni -2.46 -0.85 -1.01", "Ni -0.05 0.79 -3.77"]}, "Bader_charges_and_volumes_in_PBEsol": "Ga +0.21 e and 12.6 Å³; the perfect host's Ni -0.57 e and 12.2 Å³; the perfect host's Si +0.57 e and 11.4 Å³", "elastic_dipole_eV": {"PBEsol": [2.4, 4.4, 0.8, 1.8, -0.4, 1.6], "r²SCAN": [2.5, 5.2, 1.7, 1.8, -0.4, 1.7], "RPBE": [2.0, 4.6, 1.4, 1.7, -0.4, 1.5]}, "relaxation_volume_Å3": {"PBEsol": 1.7, "r²SCAN": 2.4, "RPBE": 2.4}}, "saddle": {"structure_in_PBEsol": {"point_group_within_0.04_Å": "1", "in_words": "One Ga has 1 Ni at 2.31 Å, 4 Si at 2.42 to 2.59 Å and 1 Ni at 2.50 Å, and lies 0.17 Å from a site of Ni, which in the perfect crystal has 6 neighbours at a mean 2.33 Å. One Ni lies between the sites, with 3 Si at 2.10 to 2.21 Å and 1 Ga at 2.31 Å. A site of Ni, which in the perfect crystal has 6 neighbours at a mean 2.33 Å, is empty, with 6 Si at 2.11 to 2.32 Å from its middle. A site of Ni, which in the perfect crystal has 6 neighbours at a mean 2.33 Å, is empty, with 2 Si at 2.04 to 2.09 Å, 3 Si at 2.46 to 2.59 Å and 1 Si at 3.10 Å from its middle. The host's other largest moves are Si by 0.74 Å and Si by 0.39 Å.", "nearest_atoms_Å": ["Ga 1.19 -0.77 0.38", "Ni -0.85 0.31 0.18", "Si -2.91 -0.63 2.50", "Si -2.22 -2.06 -0.13", "Si -2.74 1.19 -0.11", "Si -0.28 -0.58 -1.75", "Si 1.99 2.61 -2.81", "Si 2.73 1.18 -0.24", "Si 0.20 1.09 -3.70", "Si 2.00 -0.53 -2.86", "Si 0.26 1.23 1.85", "Si -0.50 2.71 -1.08", "Si 0.15 -2.40 1.83", "Si 2.88 -2.43 -0.21", "Ni 3.58 -0.62 1.08", "Si 2.06 -0.64 2.82"]}, "Bader_charges_and_volumes_in_PBEsol": "Ga +0.18 e and 13.0 Å³; Ni -0.65 e and 13.6 Å³", "elastic_dipole_eV": {"PBEsol": [11.8, 10.7, 9.0, 1.6, 0.1, -5.2], "r²SCAN": [11.3, 11.6, 10.0, 1.3, -0.1, -5.7], "RPBE": [9.9, 10.3, 9.3, 1.2, -0.3, -5.1]}, "relaxation_volume_Å3": {"PBEsol": 9.1, "r²SCAN": 9.6, "RPBE": 10.0}}, "hop": {"largest_moves_between_its_ends": "Ni by (1.2, 1.5, -1.3) Å", "barrier_eV": {"PBEsol": 2.27, "r²SCAN": 2.25, "RPBE": 2.03}, "migration_dipole_eV": {"PBEsol": [9.4, 6.3, 8.2, 1.6, 0.1, -5.2], "r²SCAN": [8.8, 6.4, 8.3, 1.3, -0.1, -5.7], "RPBE": [7.9, 5.7, 7.8, 1.2, -0.3, -5.1]}, "migration_volume_Å3": {"PBEsol": 7.4, "r²SCAN": 7.2, "RPBE": 7.6}, "slopes_of_the_barrier": {"meV_per_%_of_biaxial_strain": {"(0 0 1)": {"PBEsol": -68, "r²SCAN": -70, "RPBE": -58}}, "meV_per_%_of_strain_under_uniaxial_stress": {"[1 0 0]": {"PBEsol": -53, "r²SCAN": -46, "RPBE": -41}}}, "classical_rates_with_an_assumed_prefactor_of_1e13_per_s": {"at_400_°C": {"log10_of_hops_per_s": {"PBEsol": -4.0, "r²SCAN": -3.8, "RPBE": -2.2}, "factor_at_1_GPa_of_pressure": {"PBEsol": 0.45, "r²SCAN": 0.46, "RPBE": 0.44}, "range_of_the_methods_in_decades": 1.8}}}, "agreement_of_the_methods": "Each of the defect's volumes and slopes has 3 methods. Of the 5 that aren't close to zero, they agree on every sign, and their range is a median 17% of the largest size.", "series_in_PBEsol": {"hydrostatic_pressure": {"volume_change_%": [-1.5, 0.0, 1.5], "pressure_GPa": [2.82, 0.0, -2.63], "lowest_form": {"mean_distance_from_Ga_to_its_6_nearest_Si_Å": [2.506, 2.517, 2.53], "mean_distance_from_an_empty_site_of_Ni_to_its_neighbours_Å": [2.151, 2.167, 2.184]}, "saddle": {"mean_distance_from_Ga_to_its_2_nearest_Ni_Å": [2.393, 2.404, 2.416], "mean_distance_from_an_empty_site_of_Ni_to_its_neighbours_less_any_that_has_left_its_site_Å": [2.327, 2.341, 2.357]}, "barrier_eV": [2.399, 2.272, 2.148]}, "biaxial_strain_on_(0 0 1)": {"strain_%": [-2.0, -1.0, 0.0, 1.0, 2.0], "stress_GPa": [-6.68, -3.2, 0.0, 2.91, 5.59], "volume_change_per_unit_strain": 0.92, "lowest_form": {"mean_distance_from_Ga_to_its_6_nearest_Si_Å": [2.495, 2.506, 2.517, 2.529, 2.541], "mean_distance_from_an_empty_site_of_Ni_to_its_neighbours_Å": [2.133, 2.15, 2.167, 2.183, 2.198]}, "saddle": {"mean_distance_from_Ga_to_its_2_nearest_Ni_Å": [2.373, 2.387, 2.404, 2.424, 2.444], "mean_distance_from_an_empty_site_of_Ni_to_its_neighbours_less_any_that_has_left_its_site_Å": [2.309, 2.325, 2.341, 2.359, 2.376]}, "barrier_eV": [2.33, 2.321, 2.272, 2.186, 2.072]}, "uniaxial_stress_along_[1 0 0]": {"strain_%": [-1.0, 0.0, 1.0], "stress_GPa": [-1.74, 0.0, 1.46], "volume_change_per_unit_strain": 0.32, "lowest_form": {"mean_distance_from_Ga_to_its_6_nearest_Si_Å": [2.515, 2.517, 2.52], "mean_distance_from_an_empty_site_of_Ni_to_its_neighbours_Å": [2.163, 2.167, 2.173]}, "saddle": {"mean_distance_from_Ga_to_its_2_nearest_Ni_Å": [2.393, 2.404, 2.417], "mean_distance_from_an_empty_site_of_Ni_to_its_neighbours_less_any_that_has_left_its_site_Å": [2.342, 2.341, 2.343]}, "barrier_eV": [2.325, 2.272, 2.219]}}, "run_times": ["PBEsol relaxation and search for lower states of the perfect supercell, in the DFT code (96 atoms): 40 s on 32 vCPUs (AMD EPYC).", "PBEsol relaxation and search for lower states, in the DFT code (95 atoms): 230 s on 32 vCPUs (Intel Xeon).", "PBEsol relaxations and searches for lower states under strain of the perfect supercell, in the DFT code, 3 runs (96 atoms): 86 to 167 s each on 32 vCPUs (AMD EPYC).", "PBEsol relaxations and searches for lower states under strain, in the DFT code, 3 runs (95 atoms): 358 to 928 s each on 32 vCPUs (AMD EPYC, Intel Xeon).", "PBEsol saddle search, in the DFT code (95 atoms): 115 s on 32 vCPUs (AMD EPYC).", "PBEsol saddle search and search for lower states, in the DFT code (95 atoms): 201 s on 32 vCPUs (AMD EPYC).", "PBEsol saddle searches and searches for lower states under strain, in the DFT code, 3 runs (95 atoms): 383 to 1,100 s each on 32 vCPUs (AMD EPYC, Intel Xeon).", "r²SCAN relaxation and search for lower states of the perfect supercell, in the DFT code (96 atoms): 93 s on 32 vCPUs (AMD EPYC).", "r²SCAN relaxation and search for lower states, in the DFT code (95 atoms): 751 s on 32 vCPUs (Intel Xeon).", "r²SCAN saddle search and search for lower states, in the DFT code (95 atoms): 819 s on 32 vCPUs (Intel Xeon).", "RPBE relaxation and search for lower states of the perfect supercell, in the DFT code (96 atoms): 44 s on 32 vCPUs (AMD EPYC).", "RPBE relaxation and search for lower states, in the DFT code (95 atoms): 245 s on 32 vCPUs (Intel Xeon).", "RPBE saddle search and search for lower states, in the DFT code (95 atoms): 284 s on 32 vCPUs (Intel Xeon)."]}